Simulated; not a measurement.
{"formula": "KCa2Br5", "space_group": "Immm", "property": "spin–orbit splittings at the band edges", "method": {"name": "r²SCAN with spin–orbit coupling", "program": "dft", "known_error": "In our tests on 11 semiconductors with no atom heavier than tellurium, r²SCAN's split-off energies were typically 5% under the measured ones (in Carrier and Wei, arXiv:cond-mat/0403409), while its gaps are usually too narrow, and its spin splittings have had only one test against measurement (Sakano et al., arXiv:1205.3005)."}, "notes": ["The bands, and so the gap, were made self-consistent with spin–orbit coupling, with no atom moved.", "The crystal has an inversion, which with time reversal keeps every level twofold, so no band's spins are split.", "The remaining notes are on the crystal's structure and ground state.", "The gap of a halide in r²SCAN+rVV10 is typically 25 to 35% too narrow, by our tests."], "values": {"r²SCAN_gap_without_the_coupling_eV": 4.43, "r²SCAN_gap_with_the_coupling_eV": 4.34, "valence_top_at": "Γ", "conduction_bottom_at": "Γ", "valence_spin_splitting_meV": 0, "valence_spin_splitting_coefficient_α_eV_Å": 0, "conduction_spin_splitting_meV": 0, "conduction_spin_splitting_coefficient_α_eV_Å": 0}, "structure": {"cell": {"a": 4.36, "b": 7.382, "c": 15.24}, "sites": [["K", "2a", 0, 0, 0], ["Ca", "4j", 0.5, 0, 0.3145], ["Br", "2d", 0.5, 0, 0.5], ["Br", "8l", 0, 0.2641, 0.347]], "relaxed_in": "r²SCAN+rVV10", "starting_structure": "a calculated one from the Alexandria database"}, "ground_state": {"method": "r²SCAN+rVV10", "program": "dft", "energy_above_hull_meV_per_atom": 50, "magnetic_order": "none"}, "notes_on_the_results": {"notes": ["Without the coupling, neither edge is a threefold level that lies clear of the other bands, so no split-off energy is given."]}, "run_times": {"this_property": ["r²SCAN single point, 2 runs (8 atoms): 8 s (48 k-points) and 11 s (160 k-points) on 4 vCPUs (Intel Xeon).", "r²SCAN single point with band energies, 2 runs (8 atoms, 48 k-points): 12 s (bands at 17 k-points) and 20 s (bands at 63 k-points) on 4 vCPUs (Intel Xeon).", "r²SCAN+SOC single point with band energies (8 atoms, 48 k-points, with a search for the band edges over many further k-points): 18 s on 16 vCPUs (Intel Xeon).", "Together these used 8.2 vCPU-minutes."]}}